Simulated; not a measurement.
{"formula": "P2Te4O13", "space_group": "P2_1/c", "property": "dielectric response", "method": {"name": "r²SCAN perturbation theory for the field, and r²SCAN+rVV10 finite displacements for the vibrations, at 0 K", "program": "dft", "known_error": "In our tests against measurements, in r²SCAN, electronic permittivities of main-group and closed-shell compounds were typically 4% too high (65 crystals), and static ones under 20 were 4% off (85, mostly measured at room temperature)."}, "notes": ["The indices and the reflectance, at normal incidence, hold well below the gap and above the vibrations, and the polarisability is by Clausius and Mossotti's relation. A single permittivity is a mean over directions, and the single index and the reflectance follow from the mean electronic permittivity. The principal indices are listed lowest first, and the birefringence is their spread.", "Tensors have x along a and y in the plane of a and b, and a Born tensor is that of the atom at its site's listed position, with a row for each direction of the field. An element's sites are numbered in the structure's order.", "The listed frequencies are harmonic, at Γ and transverse, with each degenerate set given once. Stability away from Γ wasn't calculated.", "The values leave out spin–orbit coupling.", "The remaining notes are on the crystal's structure and ground state.", "The gap in r²SCAN+rVV10 is typically 20 to 30% too narrow, by our tests."], "values": {"static_permittivity": 16.8, "electronic_permittivity": 4.08, "ionic_permittivity": 12.7, "refractive_index": 2.02, "principal_refractive_indices": [2.002, 2.016, 2.044], "birefringence": 0.042, "reflectance_below_the_gap": 0.114, "electronic_polarisability_Å3_per_formula_unit": 31.4, "static_permittivity_tensor": [[16.2, 0, -0.3], [0, 16.0, 0], [-0.3, 0, 18.3]], "electronic_permittivity_tensor": [[4.11, 0, -0.08], [0, 4.06, 0], [-0.08, 0, 4.08]], "born_charges_e": [{"site": "P1", "mean": 4.12, "tensor": [[3.4, 0.09, 0.06], [-0.17, 4.83, -0.58], [-0.5, 0.28, 4.13]]}, {"site": "P2", "mean": 4.05, "tensor": [[3.48, -0.57, -0.38], [0.6, 4.65, -0.55], [-0.8, 0.34, 4.03]]}, {"site": "Te1", "mean": 5.05, "tensor": [[4.21, 0.03, 0.17], [1.27, 4.94, -0.73], [-0.21, -0.04, 6.01]]}, {"site": "Te2", "mean": 4.97, "tensor": [[4.77, 0.19, 0.15], [0.85, 5.19, 0.64], [0.32, 0.78, 4.95]]}, {"site": "Te3", "mean": 4.86, "tensor": [[5.86, -0.08, -0.59], [0.16, 4.92, -1.24], [-0.51, -0.34, 3.81]]}, {"site": "Te4", "mean": 5.0, "tensor": [[5.51, -0.33, -0.52], [-0.78, 4.57, 1.39], [-0.03, 0.1, 4.93]]}, {"site": "O1", "mean": -2.34, "tensor": [[-2.18, -0.04, 0.15], [-0.05, -2.17, -1.09], [0.08, -1.27, -2.67]]}, {"site": "O2", "mean": -2.16, "tensor": [[-0.97, 0.02, 0.26], [0.85, -2.81, -1.61], [1.12, -1.42, -2.69]]}, {"site": "O3", "mean": -2.41, "tensor": [[-1.85, -0.2, 0.15], [-0.36, -2.68, 1.1], [0.55, 1.75, -2.7]]}, {"site": "O4", "mean": -2.24, "tensor": [[-1.91, 0.83, -0.05], [1.03, -2.92, -1.11], [0.03, -0.84, -1.88]]}, {"site": "O5", "mean": -1.9, "tensor": [[-1.36, 0.16, 0.17], [-0.34, -2.24, -1.23], [-0.28, -1.2, -2.12]]}, {"site": "O6", "mean": -1.97, "tensor": [[-2.67, 0.05, -1.2], [-0.11, -1.06, 0.06], [-1.26, 0.02, -2.19]]}, {"site": "O7", "mean": -2.3, "tensor": [[-2.57, 0.93, 0.19], [0.93, -2.43, 0.62], [0.85, 0.18, -1.89]]}, {"site": "O8", "mean": -2.12, "tensor": [[-2.3, -0.39, 0.16], [-0.2, -1.13, 0.18], [0.21, 0.45, -2.94]]}, {"site": "O9", "mean": -2.23, "tensor": [[-1.39, 0.24, -0.14], [0.48, -3.09, -1.74], [-0.06, -1.18, -2.21]]}, {"site": "O10", "mean": -1.94, "tensor": [[-2.81, 0.06, -1.19], [-0.03, -0.99, 0.21], [-0.96, -0.16, -2.01]]}, {"site": "O11", "mean": -2.08, "tensor": [[-2.26, 1.33, 1.29], [1.3, -2.67, -0.98], [0.58, -0.36, -1.3]]}, {"site": "O12", "mean": -2.09, "tensor": [[-2.69, 1.42, 0.18], [1.22, -2.12, -0.03], [0.41, -0.27, -1.47]]}, {"site": "O13", "mean": -2.29, "tensor": [[-2.29, -1.43, 1.15], [-1.41, -2.8, 1.11], [0.48, 0.19, -1.78]]}], "infrared_active_frequencies_cm-1": [32, 40, 51, 61, 63, 66, 69, 76, 92, 103, 111, 121, 122, 132, 138, 146, 147, 150, 150, 153, 153, 160, 164, 170, 175, 178, 181, 193, 195, 198, 200, 205, 212, 214, 214, 216, 226, 226, 230, 235, 235, 245, 249, 261, 268, 273, 273, 285, 304, 304, 310, 315, 322, 327, 329, 378, 390, 403, 405, 410, 416, 426, 433, 444, 447, 450, 461, 462, 472, 498, 500, 509, 517, 520, 521, 525, 529, 552, 556, 561, 562, 581, 583, 612, 617, 620, 626, 637, 654, 686, 709, 735, 762, 782, 786, 838, 847, 924, 942, 946, 949, 962, 962, 995, 1017, 1032, 1038, 1050, 1060, 1143, 1163], "permittivity_that_each_adds": [0.02, 0.06, 0.09, 0.4, 0.02, 0.04, 0.04, 0.43, 0.0, 0.03, 0.23, 0.38, 0.0, 0.64, 0.19, 0.15, 0.18, 0.71, 0.04, 0.46, 1.42, 0.1, 0.59, 0.01, 0.42, 0.08, 0.36, 0.0, 0.06, 0.91, 0.38, 0.0, 0.19, 0.14, 0.0, 0.02, 0.07, 0.05, 0.19, 0.08, 0.05, 0.15, 0.32, 0.04, 0.09, 0.02, 0.13, 0.23, 0.26, 0.08, 0.01, 0.06, 0.06, 0.07, 0.01, 0.08, 0.0, 0.03, 0.0, 0.01, 0.0, 0.0, 0.04, 0.01, 0.03, 0.0, 0.05, 0.0, 0.04, 0.0, 0.1, 0.0, 0.03, 0.01, 0.04, 0.04, 0.01, 0.02, 0.0, 0.05, 0.0, 0.07, 0.02, 0.04, 0.14, 0.07, 0.04, 0.09, 0.18, 0.02, 0.02, 0.01, 0.12, 0.01, 0.0, 0.03, 0.11, 0.06, 0.0, 0.01, 0.04, 0.03, 0.01, 0.07, 0.04, 0.01, 0.0, 0.03, 0.03, 0.0, 0.05], "other_optical_frequencies_cm-1": [32, 44, 50, 54, 57, 61, 64, 68, 71, 77, 79, 85, 89, 97, 113, 122, 133, 136, 140, 141, 147, 149, 154, 161, 161, 165, 174, 180, 181, 186, 186, 195, 197, 202, 208, 214, 220, 222, 226, 229, 231, 232, 235, 249, 253, 254, 261, 274, 279, 283, 300, 305, 311, 311, 320, 325, 327, 330, 379, 389, 400, 400, 410, 412, 416, 417, 426, 454, 455, 467, 470, 481, 489, 494, 512, 518, 521, 523, 525, 531, 548, 554, 563, 564, 586, 586, 609, 614, 624, 625, 637, 669, 683, 714, 740, 773, 779, 789, 846, 847, 929, 930, 948, 948, 977, 977, 1007, 1012, 1018, 1022, 1072, 1073, 1144, 1179], "highest_polar_longitudinal_frequency_cm-1": 1192}, "structure": {"cell": {"a": 11.198, "b": 4.645, "c": 22.442, "beta": 117.17}, "sites": [["P", "4e", 0.1365, 0.2425, 0.4426], ["P", "4e", 0.3025, 0.2184, 0.1775], ["Te", "4e", 0.0091, 0.6916, 0.8106], ["Te", "4e", 0.1821, 0.737, 0.5598], ["Te", "4e", 0.3491, 0.7009, 0.925], ["Te", "4e", 0.4778, 0.1979, 0.8491], ["O", "4e", 0.0113, 0.0642, 0.3982], ["O", "4e", 0.0414, 0.6677, 0.2346], ["O", "4e", 0.1057, 0.1291, 0.9982], ["O", "4e", 0.1653, 0.0208, 0.9042], ["O", "4e", 0.182, 0.0141, 0.1292], ["O", "4e", 0.194, 0.5615, 0.8473], ["O", "4e", 0.2585, 0.0398, 0.4794], ["O", "4e", 0.2702, 0.1856, 0.7322], ["O", "4e", 0.3073, 0.0259, 0.6334], ["O", "4e", 0.3505, 0.5921, 0.5721], ["O", "4e", 0.4036, 0.6558, 0.3555], ["O", "4e", 0.4349, 0.0536, 0.203], ["O", "4e", 0.4353, 0.1551, 0.4246]], "relaxed_in": "r²SCAN+rVV10", "starting_structure": "a measured one from the Crystallography Open Database"}, "ground_state": {"method": "r²SCAN+rVV10", "program": "dft", "energy_above_hull_meV_per_atom": 0, "magnetic_order": "none"}, "notes_on_the_results": {"notes": ["Light that passes straight through the layers has indices of 2.003 and 2.016, which differ by 0.013.", "For a field straight across the layers the static permittivity is 17.0. Of the 12.7 that the ions add to the mean permittivity, 1.42 comes from the vibration at 153 cm⁻¹ (kinetic energy 58% O and 32% Te). The lowest vibration that adds 0.1 or more is at 61 cm⁻¹ (69% Te and 24% O), and adds 0.40. The polar vibrations' mean frequency, weighted by what each adds and taken over inverse squares, is 146 cm⁻¹. That leaves out those under 51 cm⁻¹, which together add only 0.08.", "The lowest optical vibration's kinetic energy is 62% Te and 29% O, and the highest one's 56% O and 44% P.", "The structure's symmetry forbids piezoelectricity."]}, "run_times": {"this_property": ["r²SCAN+rVV10 finite-difference Γ-point phonons with their ground state (76 atoms, 10 k-points): 48 min on 16 vCPUs (Intel Xeon).", "r²SCAN DFPT permittivity and Born charges with their ground state (76 atoms, 10 k-points, further k-points of its own for the field's response): 2.8 min on 16 vCPUs (Intel Xeon 6975P-C).", "Together these used 13 vCPU-hours."]}}